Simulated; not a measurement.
{"formula": "RhAsS4", "space_group": "C2/m", "property": "relaxed structure and formation energy", "method": {"name": "r²SCAN+rVV10", "program": "dft", "known_error": "On layered crystals in our tests, it missed measured formation enthalpies by 0.08 eV per atom and volumes by 1.9% on average. Its competing phases and elements may have used any of our builds. Put on one zero, their energies agreed within 0.13 meV per atom in nine of ten, but about one magnetic run in fifty ended in another state."}, "notes": ["A learned potential took the relaxation's first steps, and DFT finished it. No distortion of lower symmetry was looked for, except any that an order of spins or orbitals brings, so the crystal may be unstable against one.", "The hull is built from a list of measured and predicted phases of these elements, in the same method. Most of those were relaxed by a learned potential and then loosely by DFT, which in a few left the potential's cell as it was.", "In our tests the cohesive energies of 22 transition metals missed by 0.4 eV per atom on average, and a compound carries its elements' errors in proportion.", "A label such as S1 counts that element's sites, in the structure's order.", "The formation energy is relative to fcc Rh, grey As and orthorhombic S₈.", "Our list of phases has no other structure of this formula, so none was compared."], "caution": "Some of these results are doubtful; see the notes after them.", "structure": {"cell": {"a": 11.472, "b": 3.446, "c": 5.951, "beta": 101.15}, "sites": [["Rh", "2a", 0, 0, 0], ["As", "2d", 0, 0.5, 0.5], ["S", "4i", 0.1193, 0, 0.3686], ["S", "4i", 0.3878, 0, 0.1262]], "relaxed_in": "r²SCAN+rVV10", "before_relaxation": {"source": "a calculated one from the Alexandria database", "space_group": "C2/m", "cell": {"a": 12.556, "b": 3.486, "c": 6.017, "beta": 100.32}, "sites": [["Rh", "2a", 0, 0, 0], ["As", "2d", 0, 0.5, 0.5], ["S", "4i", 0.1095, 0, 0.3647], ["S", "4i", 0.398, 0, 0.1287]]}}, "values": {"formation_energy_eV_per_atom": -0.364, "energy_above_hull_meV_per_atom": 28, "cohesive_energy_eV_per_atom": 3.9, "band_gap_eV": 0.9, "gap_is_direct": false, "least_direct_gap_eV": 1.25, "density_g_per_cm3": 4.4, "volume_Å3_per_atom": 19.23, "magnetic_order": "none", "dimensions_of_bonding": 2, "is_polar": false, "nearest_neighbours_Å": {"As–S": 2.34, "Rh–S": 2.35}, "neighbours": {"Rh": "6 S (2 at 2.35 and 4 at 2.36 Å) [RhS₆ octahedron, angles 86 to 94°]", "As": "6 S (2 at 2.34 and 4 at 2.42 Å) [AsS₆ octahedron, angles 86 to 94°]", "S1": "1 Rh at 2.35 Å and 2 As at 2.42 Å", "S2": "1 As at 2.34 Å and 2 Rh at 2.36 Å"}, "shortest_distances_of_other_pairs_Å": {"Rh–Rh": 3.45}, "lowest_mixture_of_other_formulas": [{"formula": "Rh3S8", "space_group": "P2_1/c", "share_of_atoms": 0.579, "formation_energy_eV_per_atom": -0.525, "structure_is_by_analogy": true}, {"formula": "As2S3", "space_group": "P2_1/c", "share_of_atoms": 0.395, "formation_energy_eV_per_atom": -0.172, "structure_is_from": "the Materials Project"}, {"formula": "RhAsS", "space_group": "Pca2_1", "share_of_atoms": 0.026, "formation_energy_eV_per_atom": -0.767, "structure_is_by_analogy": true}], "energy_above_that_mixture_meV_per_atom": 28}, "notes_on_the_results": {"notes": ["Through its 6 S, Rh shares edges with 2 Rh and 4 As. Through its 6 S, As shares edges with 4 Rh and 2 As.", "The strongest bonds, judged by their lengths, form layers, and the shortest contact between those is S–S at 3.55 Å.", "No moments survive from a start with parallel spins.", "The band gap is indirect, from a point near k = (0, 0.14, 0) to the zone-boundary point k = (1, 0, −0.5). The least direct gap lies at Γ. Here k is in the reciprocal axes of the conventional cell.", "At its size, the gap in r²SCAN+rVV10 is typically 20 to 40% too narrow, by our tests, and can be under half the real one."]}, "run_times": {"relaxation_and_ground_state": ["The learned potential PET-MAD, first guess at the structure, which DFT may not use (6 atoms): 11 s on 4 vCPUs (AMD EPYC).", "r²SCAN+rVV10 single point (6 atoms, 80 k-points, spin-polarised): 8 s on 4 vCPUs (AMD EPYC).", "r²SCAN+rVV10 relaxation (6 atoms, 80 k-points, 8 steps): 17 s on 4 vCPUs (AMD EPYC).", "r²SCAN+rVV10 relaxation (6 atoms, 384 k-points, 5 steps): 12 s on 16 vCPUs (AMD EPYC).", "r²SCAN+rVV10 single point with band energies (6 atoms, 216 k-points, bands at 283 k-points): 10 s on 16 vCPUs (AMD EPYC).", "r²SCAN+rVV10 single point with band energies (6 atoms, 216 k-points, bands at 33 k-points): 8 s on 4 vCPUs (AMD EPYC).", "Together these used 8.8 vCPU-minutes."]}}